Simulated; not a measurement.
{"formula": "Li3(NH)(NH2)", "space_group": "Pm", "property": "Bader charges", "method": {"name": "r²SCAN, with Bader's analysis of the density", "program": "our DFT code", "known_error": "In our tests on over 100 crystals, our DFT code's and VASP's mean charges of an element differed by 0.01 e in the median, and by about 0.3 e at most, in perchlorates, where our DFT code's match a calculation with all the electrons."}, "notes": ["Sites are numbered by element in the order of the structure's list, and are given only where an element's atoms differ by 0.05 e or more.", "A Bader charge is not an oxidation state: in a salt it's usually smaller, and in an alloy it also counts how the atoms share the space.", "Our own script averages the atoms' charges, and gives any maximum of the density on a bond between two like atoms of a non-metal or metalloid to those atoms.", "The remaining notes are on the crystal's structure and ground state.", "The gap in r²SCAN is typically 20 to 30% too narrow, by our tests."], "structure": {"cell": {"a": 3.689, "b": 3.401, "c": 5.17, "beta": 89.65}, "sites": [["Li", "1a", 0, 0, 0], ["Li", "1a", 0.1625, 0, 0.5655], ["Li", "1b", 0.5069, 0.5, 0.9179], ["N", "1a", 0.4734, 0, 0.213], ["N", "1b", 0.0298, 0.5, 0.7685], ["H", "1b", 0.8618, 0.5, 0.6101], ["H", "2c", 0.5776, 0.2315, 0.3139]], "relaxed_in": "r²SCAN", "starting_structure": "a calculated one from the Materials Project"}, "values": {"mean_charges_e": {"Li": 0.88, "N": -1.69, "H": 0.25}, "charges_of_unlike_sites_e": {"N1": -1.49, "N2": -1.9, "H1": 0.19, "H2": 0.29}, "mean_basin_volumes_Å3": {"Li": 3.3, "N": 21.1, "H": 4.3}}, "ground_state": {"method": "r²SCAN", "program": "our DFT code", "energy_above_hull_meV_per_atom": 22, "magnetic_order": "none"}, "run_times": {"this_property": ["Our DFT code, r²SCAN single point with Bader charges (8 atoms, 560 k-points): 16 s on 4 vCPUs (Intel Xeon)."]}}